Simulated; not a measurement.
{"property": "how strain changes a hop's barrier", "host": "zinc-blende GaAs", "formula": "GaAs", "defect": "an interstitial Sb", "symbol": "Sb_i", "method": "Plane-wave PAW DFT, in a supercell of 256 sites with one k-point away from Γ, Gaussian smearing of 0.01 eV and no symmetry, at 0 K and without vibrations, dispersion or spin–orbit coupling. The starts are the lowest form and the highest saddle of the lowest path for long-range travel that a search with elastic bands had found in r²SCAN, without strain and with an older build. r²SCAN relaxed the atoms to 0.005 eV/Å without strain, and to 0.01 at each strain of the series. The saddle, to twice those forces, came from a minimum-mode search that tested its curvature and order once but not its ends, and was mostly followed by relaxations across that mode and our own Newton steps along it. HSE06 and PBEsol each moved the atoms again, without strain. Each method has its own lattice and elastic constants, and its cutoff's middle is 450 eV in r²SCAN, 390 eV in HSE06 and 390 eV in PBEsol. Each relaxed cell was searched for lower electronic states. A strained one starts from the unstrained structure and magnetic order, so another form may come lower under strain. Dipoles come from the stress less the perfect supercell's, averaged over the defect's own symmetry. Charged formation energies have Kumagai and Oba's correction, with r²SCAN's static permittivity and its slope in the strain. Their dipoles take the band edge's own slope, in place of the program's estimated offset. A barrier is a plain difference of energies.", "known_error": "This kind missed its check against measurements. The main methods missed five measured migration volumes, all small, by 93% of their mean size on average. Only one was in a host with a gap, germanium, where r²SCAN has the right sign but over twice the size. No saddle's anisotropy was checked. A migration volume can depend on the supercell's size, mostly in oxides and Ge. In r²SCAN a larger supercell changed 13 of 77 migration volumes by over 10% and 0.5 Å³, with a median of 19% among those. Ten of them were among the 32 in oxides, and two among the five in Ge.", "definitions": "Strain and stress are positive in tension. The conventional cell's a lies along x and its b in the plane of x and y, and tensors are listed as xx, yy, zz, yz, xz and xy. The elastic dipole is minus the formation energy's slope in the strain, with the atoms' chemical potentials fixed. The relaxation volume is that energy's slope in the pressure, where 1 Å³ is 6.24 meV/GPa. It's the crystal's change of volume at a fixed number of sites. An atom's listed neighbours are only its nearest, and may leave out bonds that are over about a tenth longer. A charged defect's values depend on where its electrons go, and have the Fermi level tied to the valence band's top unless they name the conduction band. Where a strain splits either edge, dipoles and slopes take its mean. The barrier is the saddle's energy over the lowest form's, which needn't lie beside it, and leaves out the defect's formation. The migration dipole is the saddle's less the mean over the lowest form's orientations, and a positive migration volume means that pressure raises the barrier. Under biaxial strain the crystal is a film on the named plane with a free face, and under uniaxial stress a bar along the named direction with free sides, both by linear elasticity. Slopes are for the printed orientation under each equivalent plane or direction. The series takes at each sign the one that lowers the energy most, as if the defect could turn, and does so for the form and the saddle separately, so it gives the easiest copy of this hop, which needn't be enough for long-range travel. The barrier's slopes hold only while a strain splits the lowest form's orientations by less than kT.", "notes": ["In its lowest form the added Sb has taken a site of As, and the lattice nearby has made room for the As that it ousted.", "Another saddle on the path lay within 0.15 eV of this one, and could become the highest under strain.", "This charge needn't be the stable one at a given Fermi level."], "host_crystal": {"space_group": "F-43m", "a_b_c_Å": {"r²SCAN": [5.668, 5.668, 5.668], "HSE06": [5.684, 5.684, 5.684], "PBEsol": [5.659, 5.659, 5.659]}, "volume_per_atom_Å3": {"r²SCAN": 22.76, "HSE06": 22.95, "PBEsol": 22.66}, "bulk_modulus_GPa": {"r²SCAN": 72, "HSE06": 72, "PBEsol": 69}, "elastic_constants_in_r²SCAN_GPa": {"C11": 117, "C12": 50, "C44": 60}, "band_gap_eV": {"r²SCAN": 0.96, "HSE06": 1.28, "PBEsol": 0.43}, "gap_under_pressure_meV_per_GPa": {"r²SCAN": 110.7, "HSE06": 117.0, "PBEsol": 107.0}}, "lowest_form": {"charge": 1, "net_spin_μB": 0, "structure_in_r²SCAN": {"point_group_within_0.04_Å": "1", "in_words": "One Sb has 3 Ga at 2.59 to 2.65 Å and 1 As at 2.61 Å, and lies 0.23 Å from a site of As, which in the perfect crystal has 4 neighbours at a mean 2.45 Å. One Ga has 3 As at 2.30 to 2.37 Å, and lies 0.98 Å from a site of Ga, which in the perfect crystal has 4 neighbours at a mean 2.45 Å. One As lies between the sites, with 1 Ga at 2.30 Å, 1 As at 2.38 Å and 1 Sb at 2.61 Å. The host's other largest moves are As by 0.54 Å, As by 0.53 Å and Ga by 0.32 Å.", "nearest_atoms_Å": ["Sb 0.79 1.02 -1.30", "Ga -0.59 -1.57 0.24", "As -0.20 0.55 1.07", "As -2.18 -2.24 -1.34", "As 1.01 -2.47 1.74", "As -2.35 1.24 1.82", "Ga -0.82 2.42 -2.77", "Ga 2.32 2.44 0.27", "Ga 2.21 -0.77 -2.65", "Ga 2.35 -3.69 0.16"]}, "Bader_charges_and_volumes_in_r²SCAN": "Sb -0.23 e and 32.6 Å³; Ga +0.65 e and 18.4 Å³; As -0.36 e and 23.6 Å³; the perfect host's As -0.77 e and 28.9 Å³; the perfect host's Ga +0.77 e and 16.6 Å³", "elastic_dipole_eV": {"r²SCAN": [15.5, 25.2, 14.7, 2.6, 0.8, -4.2], "HSE06": [14.7, 24.6, 14.2, 2.4, 0.9, -4.0], "PBEsol": [14.1, 22.5, 13.3, 2.8, 0.7, -4.1]}, "relaxation_volume_Å3": {"r²SCAN": 40.8, "HSE06": 39.7, "PBEsol": 38.5}, "relaxation_volume_with_the_Fermi_level_at_the_conduction_band_Å3": {"r²SCAN": 58.6, "HSE06": 58.4, "PBEsol": 55.6}}, "saddle": {"charge": 1, "net_spin_μB": 0, "structure_in_r²SCAN": {"point_group_within_0.04_Å": "m", "in_words": "One Sb lies between the sites, with 1 As at 2.50 Å, 1 Ga at 2.50 Å and 1 Ga at 2.67 Å. One As lies between the sites, with 2 Ga at 2.43 Å and 1 Sb at 2.50 Å. A site of As, which in the perfect crystal has 4 neighbours at a mean 2.45 Å, is empty, with 2 Ga at 2.67 Å and 2 Ga at 3.00 to 3.13 Å from its middle. The host's other largest moves are Ga by 0.70 Å and Ga by 0.55 Å.", "nearest_atoms_Å": ["As -1.04 -0.48 -0.48", "Sb 1.19 0.30 0.30", "Ga -1.77 -1.31 1.69", "Ga -1.77 1.69 -1.31", "Ga 1.51 2.06 2.06", "Ga 1.56 -1.57 -1.57"]}, "Bader_charges_and_volumes_in_r²SCAN": "Sb +0.08 e and 29.2 Å³; As -0.62 e and 25.9 Å³", "elastic_dipole_eV": {"r²SCAN": [17.3, 16.9, 16.9, 5.7, 0.4, 0.4], "HSE06": [16.6, 16.2, 16.2, 5.4, 0.2, 0.2], "PBEsol": [15.2, 15.2, 15.2, 5.1, -0.1, -0.1]}, "relaxation_volume_Å3": {"r²SCAN": 37.7, "HSE06": 36.3, "PBEsol": 35.1}, "relaxation_volume_with_the_Fermi_level_at_the_conduction_band_Å3": {"r²SCAN": 55.4, "HSE06": 55.0, "PBEsol": 52.2}}, "hop": {"largest_moves_between_its_ends": "Sb by (1.9, 0.9, 0.3) Å, As by (2.0, -0.5, 0.6) Å and Ga by (0.0, -0.2, 1.1) Å", "barrier_eV": {"r²SCAN": 0.91, "HSE06": 0.94, "PBEsol": 0.68}, "migration_dipole_eV": {"r²SCAN": [-1.1, -1.6, -1.6, 5.7, 0.4, 0.4], "HSE06": [-1.2, -1.7, -1.7, 5.4, 0.2, 0.2], "PBEsol": [-1.5, -1.5, -1.5, 5.1, -0.1, -0.1]}, "migration_volume_Å3": {"r²SCAN": -3.2, "HSE06": -3.4, "PBEsol": -3.4}, "slopes_of_the_barrier": {"meV_per_%_of_biaxial_strain": {"(0 0 1), (0 1 0)": {"r²SCAN": 13, "HSE06": 15, "PBEsol": 16}, "(1 0 0)": {"r²SCAN": 22, "HSE06": 23, "PBEsol": 16}}, "meV_per_%_of_strain_under_uniaxial_stress": {"[1 1 0], [1 0 1]": {"r²SCAN": 2, "HSE06": 5, "PBEsol": 9}, "[1 -1 0], [1 0 -1]": {"r²SCAN": 11, "HSE06": 9, "PBEsol": 7}, "[0 1 1]": {"r²SCAN": -48, "HSE06": -44, "PBEsol": -44}, "[0 1 -1]": {"r²SCAN": 69, "HSE06": 67, "PBEsol": 60}}}, "classical_rates_with_an_assumed_prefactor_of_1e13_per_s": {"at_400_°C": {"log10_of_hops_per_s": {"r²SCAN": 6.2, "HSE06": 6.0, "PBEsol": 7.9}, "factor_at_1_GPa_of_pressure": {"r²SCAN": 1.4, "HSE06": 1.4, "PBEsol": 1.4}, "range_of_the_methods_in_decades": 1.9}}}, "agreement_of_the_methods": "Each of the defect's volumes and slopes has 3 methods. Of the 11 that aren't close to zero, they agree on every sign, and their range is a median 8% of the largest size.", "series_in_r²SCAN": {"hydrostatic_pressure": {"volume_change_%": [-1.5, 0.0, 1.5], "pressure_GPa": [1.13, 0.0, -1.05], "lowest_form": {"mean_distance_from_Sb_to_its_3_nearest_Ga_Å": [2.607, 2.618, 2.629]}, "saddle": {"mean_distance_from_Sb_to_its_1_nearest_As_Å": [2.491, 2.496, 2.499]}, "barrier_eV": [0.885, 0.907, 0.928]}, "biaxial_strain_on_(0 0 1)_unless_another_is_named": {"strain_%": [-2.0, -1.0, 0.0, 1.0, 2.0], "stress_GPa": [-2.68, -1.29, 0.0, 1.2, 2.31], "volume_change_per_unit_strain": 1.15, "lowest_form": {"plane": ["(0 1 0)", "(0 1 0)", null, "(0 0 1)", "(0 0 1)"], "mean_distance_from_Sb_to_its_3_nearest_Ga_Å": [2.597, 2.607, 2.618, 2.626, 2.634]}, "saddle": {"plane": ["(1 0 0)", "(1 0 0)", null, "(0 0 1)", "(0 0 1)"], "mean_distance_from_Sb_to_its_1_nearest_As_Å": [2.515, 2.504, 2.496, 2.495, 2.496]}, "barrier_eV": [1.117, 1.01, 0.907, 0.948, 0.94]}, "uniaxial_stress_along_[1 1 0]_unless_another_is_named": {"strain_%": [-1.0, 0.0, 1.0], "stress_GPa": [-1.26, 0.0, 1.19], "volume_change_per_unit_strain": 0.56, "lowest_form": {"direction": ["[1 0 -1]", null, "[1 -1 0]"], "mean_distance_from_Sb_to_its_3_nearest_Ga_Å": [2.614, 2.618, 2.627]}, "saddle": {"direction": ["[0 1 -1]", null, "[0 1 1]"], "mean_distance_from_Sb_to_its_1_nearest_As_Å": [2.494, 2.496, 2.486]}, "barrier_eV": [0.906, 0.907, 0.94]}}, "run_times": ["r²SCAN relaxation and search for lower states of the perfect supercell, in the DFT code (256 atoms): 281 s on 32 vCPUs (AMD EPYC).", "r²SCAN relaxation and search for lower states, in the DFT code (257 atoms): 860 s on 32 vCPUs (Intel Xeon).", "r²SCAN relaxations and searches for lower states under strain of the perfect supercell, in the DFT code, 8 runs (256 atoms): 473 to 864 s each on 32 vCPUs (AMD EPYC).", "r²SCAN relaxations and searches for lower states under strain, in the DFT code (257 atoms): 4,870 s on 32 vCPUs (AMD EPYC 9755).", "r²SCAN saddle search and search for lower states, in the DFT code (257 atoms): 3,724 s on 32 vCPUs (AMD EPYC 9755).", "r²SCAN saddle searches and searches for lower states under strain, in the DFT code (257 atoms): 7,974 s on 32 vCPUs (Intel Xeon).", "HSE06 relaxation and search for lower states of the perfect supercell, in the DFT code (256 atoms): 90 s on one H200.", "HSE06 relaxation and search for lower states, in the DFT code (257 atoms): 92 s on one H100.", "HSE06 saddle search and search for lower states, in the DFT code (257 atoms): 117 s on one H100.", "PBEsol relaxation and search for lower states of the perfect supercell, in the DFT code (256 atoms): 171 s on 32 vCPUs (AMD EPYC).", "PBEsol relaxation and search for lower states, in the DFT code (257 atoms): 394 s on 32 vCPUs (AMD EPYC 9755).", "PBEsol saddle search and search for lower states, in the DFT code (257 atoms): 435 s on 32 vCPUs (AMD EPYC 9755)."]}